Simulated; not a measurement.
{"formula": "Ce2CoIn8", "space_group": "P4/mmm", "property": "relaxed structure and formation energy", "method": {"name": "r²SCAN", "program": "dft", "known_error": "On magnetic metals in our tests, it missed measured formation enthalpies by 0.08 eV per atom and volumes by 2% on average."}, "notes": ["A learned potential took the relaxation's first steps, and DFT finished it. No distortion of lower symmetry was looked for, except any that an order of spins or orbitals brings, so the crystal may be unstable against one.", "The hull is built from a list of measured and predicted phases of these elements, in the same method. Most of those were relaxed by a learned potential and then loosely by DFT, which in a few left the potential's cell as it was.", "In our tests the cohesive energies of 22 transition metals missed by 0.4 eV per atom on average, and a compound carries its elements' errors in proportion.", "The states at the Fermi level are averaged over about 0.1 eV.", "A label such as In1 counts that element's sites, in the structure's order.", "Our list of phases has no other structure of this formula, so none was compared.", "r²SCAN leaves the 4f electron of trivalent Ce at the Fermi level, which can make an insulator a metal. A partly filled 4f shell has several states in r²SCAN, and a calculation can end in one that is up to 0.1 eV per atom above the lowest. r²SCAN puts the magnetic metals Cr, Fe and Co too low in energy beside many of their compounds, so one that has been made can seem unstable, most of all where that element is among its competing phases. In our tests, the formation energies of CoSb, Co₂P, Zr₂Co, HfCo₂, FeGe, FeSi and Cr₃Si lay about 0.1 to 0.2 eV per atom above measured ones, but those of Pt's alloys with Cr or Fe (CrPt₃, FePt, FePt₃ and Fe₃Pt) lay about as far below.", "r²SCAN can give a metal moments that are too large, or that the real one lacks, and can choose the wrong order.", "The moment on Ce is the spin alone, without the orbital moment, which opposes the spin and is usually larger."], "structure": {"cell": {"a": 4.657, "c": 12.237}, "sites": [["Ce", "2g", 0, 0, 0.3044], ["Co", "1a", 0, 0, 0], ["In", "2e", 0, 0.5, 0.5], ["In", "2h", 0.5, 0.5, 0.3064], ["In", "4i", 0, 0.5, 0.1174]], "relaxed_in": "r²SCAN", "before_relaxation": {"source": "a measured one from the Crystallography Open Database", "space_group": "P4/mmm", "cell": {"a": 4.64, "c": 12.251}, "sites": [["Ce", "2g", 0, 0, 0.3105], ["Co", "1a", 0, 0, 0], ["In", "2e", 0, 0.5, 0.5], ["In", "2h", 0.5, 0.5, 0.2962], ["In", "4i", 0, 0.5, 0.1199]]}}, "values": {"formation_energy_eV_per_atom": -0.414, "energy_above_hull_meV_per_atom": 0, "cohesive_energy_eV_per_atom": 3.31, "band_gap_eV": 0.0, "states_at_fermi_level_per_eV_per_atom": 0.51, "unenhanced_sommerfeld_coefficient_mJ_per_K2_per_mol_of_atoms": 1.21, "density_g_per_cm3": 7.87, "volume_Å3_per_atom": 24.13, "magnetic_order": "antiferromagnetic", "kind_of_order_is_decided_in_this_method": true, "net_moment_μB_per_formula_unit": 0.0, "dimensions_of_bonding": 3, "is_polar": false, "nearest_neighbours_Å": {"Co–In": 2.74, "In–In": 2.87, "Ce–In": 3.27}, "neighbours": {"Ce": "12 In (4 at 3.27, 4 at 3.29 and 4 at 3.34 Å)", "Co": "8 In at 2.74 Å [cube]", "In1": "8 In (4 at 3.29 and 4 at 3.32 Å) and 4 Ce at 3.34 Å [cuboctahedron]", "In2": "8 In (4 at 3.28 and 4 at 3.32 Å) and 4 Ce at 3.29 Å [cuboctahedron]", "In3": "2 Co at 2.74 Å, 7 In (1 at 2.87, 2 at 3.28 and 4 at 3.29 Å) and 2 Ce at 3.27 Å"}, "shortest_distances_of_other_pairs_Å": {"Ce–Co": 3.73}, "lowest_mixture_of_other_formulas": [{"formula": "CeCoIn5", "space_group": "P4/mmm", "share_of_atoms": 0.636, "formation_energy_eV_per_atom": -0.33, "structure_is_from": "the Materials Project"}, {"formula": "CeIn3", "space_group": "Pm-3m", "share_of_atoms": 0.364, "formation_energy_eV_per_atom": -0.537, "structure_is_from": "the Materials Project"}], "energy_above_that_mixture_meV_per_atom": -9}, "measured": ["Measured at an unlisted temperature: a = 4.640 Å and c = 12.251 Å (Izvestiya Akademii Nauk SSSR, Metally, page 213, 1989; COD 1524641). The relaxed volume is 0.6% larger. In the measured cell, the relaxed fractional coordinates put every atom within 0.13 Å of its measured place.", "Measurements find no magnetic order (paramagnetic down to its superconducting transition at 0.4 K; quoted by Kaczorowski et al., arXiv:1001.4607, 2010).", "The measured superconducting critical temperature is 0.4 K (quoted by Kaczorowski et al., arXiv:1001.4607, 2010).", "The measured Sommerfeld coefficient is 1000 mJ/K² per mole of formula units, a lower bound, at 2 K, by relaxation calorimetry, on a single crystal (Chen et al., arXiv:cond-mat/0211320, 2002).", "Measured: Sommerfeld coefficient 90.9 mJ/(K² mol of atoms) (a lower bound, at 2 K, by relaxation calorimetry, on a single crystal).", "Measured: volume 23.98 Å³/atom (diffraction)."], "notes_on_the_results": {"notes": ["The formation energy is relative to fcc Ce, ferromagnetic fcc Co (lower in r²SCAN than its usual form) and tetragonal In.", "The relaxed crystal is itself among the listed phases, one from the Materials Project, and the Materials Project or the COD lists a sample in its space group."]}, "run_times": {"relaxation_and_ground_state": ["r²SCAN single point, 7 runs (11 atoms): from 33 s (32 k-points, spin-polarised) to 3.4 min (216 k-points, spin-polarised, light settings) on 4 vCPUs, summing to 15 min.", "r²SCAN single point, 12 runs (spin-polarised): from 45 s (11 atoms, 324 k-points) to 2.8 min (22 atoms, 192 k-points) on 16 vCPUs (AMD EPYC), summing to 17 min.", "r²SCAN relaxation, 2 runs (spin-polarised): 2.4 min (22 atoms, 72 k-points, 4 steps) and 2.6 min (11 atoms, 144 k-points, 5 steps) on 16 vCPUs (AMD EPYC).", "r²SCAN single point with band energies (22 atoms, 192 k-points, bands at 63 k-points, spin-polarised): 1.9 min on 16 vCPUs (AMD EPYC).", "Together these used 7.4 vCPU-hours."]}}